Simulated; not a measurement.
{"material": "amorphous Ta₆₂Si₃₈ oxide", "nominal_atomic_percent": {"O": 69.79, "Si": 11.48, "Ta": 18.73}, "how_its_cells_were_made": "The learned potential PET-MAD-S 1.6 cooled 6 melts of about 96 atoms (starting temperature 4200 to 4500 K) at 93 to 99 K/ps, with its pressure corrected to DFT's, to 45% of their starting temperature, and then to 300 K in a few ps. VASP, in r²SCAN+rVV10 without spin, then relaxed each glass's atoms and volume at 0 K. Springs kept the hot anions from pairing. So fast a quench leaves more disorder than a real glass has, and the composition may really crystallise or unmix.", "cell": "Number 5 of 6. One cell's values scatter about the glass's.", "atoms_in_the_cell": {"O": 67, "Si": 11, "Ta": 18}, "structure": {"method": "A learned potential's quench, last relaxed in r²SCAN+rVV10 by our DFT code.", "cubic_cell_side_angstrom": 11.027, "positions_angstrom": {"O": [[2.18, 2.77, 9.24], [9.52, 4.46, 4.52], [8.4, 8.41, 6.97], [9.61, 10.68, 1.65], [9.16, 7.37, 3.28], [3.51, 8.66, 9.02], [0.52, 7.84, 2.45], [2.57, 0.43, 4.49], [3.51, 5.95, 9.55], [1.51, 0.99, 11.0], [0.4, 0.73, 5.53], [7.55, 9.25, 2.44], [9.34, 2.21, 6.36], [8.08, 4.05, 2.24], [10.22, 0.42, 10.04], [5.02, 6.53, 7.5], [7.14, 0.36, 1.12], [6.22, 5.42, 9.42], [3.06, 1.96, 7.02], [6.31, 5.82, 3.71], [2.43, 6.08, 2.34], [5.79, 2.24, 0.19], [3.17, 3.06, 0.51], [0.96, 0.67, 2.37], [9.88, 7.57, 0.51], [10.09, 2.52, 1.19], [0.43, 6.66, 8.78], [8.51, 8.99, 9.42], [1.64, 5.69, 5.01], [2.36, 7.28, 7.29], [4.41, 3.91, 8.23], [10.42, 4.8, 6.98], [2.19, 3.0, 4.74], [1.08, 0.18, 8.06], [5.72, 4.71, 1.08], [4.06, 4.07, 3.24], [8.15, 0.49, 3.71], [10.4, 5.46, 2.0], [8.07, 4.36, 10.76], [7.2, 3.19, 5.38], [0.9, 3.54, 2.78], [4.88, 1.42, 4.93], [4.87, 9.97, 0.72], [7.65, 5.74, 6.23], [9.74, 9.76, 4.97], [7.59, 0.07, 6.29], [4.63, 7.73, 5.4], [6.15, 2.67, 2.88], [7.61, 6.45, 1.32], [10.68, 7.2, 5.9], [5.27, 7.88, 2.27], [3.98, 0.91, 10.08], [4.94, 4.69, 5.6], [6.72, 11.01, 9.27], [9.57, 10.73, 7.63], [2.02, 4.49, 7.33], [10.14, 2.03, 3.89], [3.88, 1.47, 2.42], [3.18, 9.97, 6.59], [4.68, 10.2, 3.4], [2.88, 8.8, 2.12], [5.86, 9.18, 7.5], [7.2, 7.88, 4.77], [0.13, 9.1, 9.18], [8.04, 3.9, 8.14], [8.74, 6.26, 9.13], [1.8, 7.47, 0.16]], "Si": [[1.96, 7.53, 1.78], [4.05, 0.61, 3.76], [10.19, 7.06, 2.05], [4.43, 9.25, 2.1], [10.73, 10.64, 8.75], [7.32, 4.87, 1.07], [2.92, 3.32, 7.94], [7.77, 4.96, 9.3], [2.73, 1.88, 10.49], [8.1, 10.75, 2.25], [4.8, 5.42, 8.68]], "Ta": [[2.27, 4.62, 3.62], [5.58, 3.14, 4.57], [9.84, 3.81, 2.8], [4.78, 3.11, 1.53], [5.73, 0.39, 10.81], [9.13, 8.06, 5.3], [1.02, 1.72, 3.87], [2.09, 0.45, 6.52], [0.88, 5.95, 6.79], [9.17, 0.61, 5.33], [7.62, 9.98, 7.86], [4.19, 8.42, 7.1], [9.81, 7.71, 9.68], [10.8, 0.89, 0.79], [5.97, 6.28, 5.53], [2.26, 7.35, 9.35], [8.77, 4.03, 6.36], [7.01, 7.47, 2.82]]}}, "density": {"method": "The volume that VASP's r²SCAN+rVV10 gave after the learned potential's quench.", "known_error": "It was 4% from the measured density (root mean square) in 45 oxide glasses and dense films.", "g_per_cm3": 5.74}, "thermal_conductivity": {"method": "Calculated by the harmonic theory of Allen and Feldman, in r²SCAN+rVV10 without spin, by our plane-wave PAW DFT code. That relaxed the cell's atoms again at its volume, to 0.003 eV/Å, and found its force constants by perturbation theory, at 500 eV and Γ. They were interpolated to 4×4×4 wavevectors, with the long-ranged forces of the Born charges. A mode's diffusivity sums its couplings to the others by the heat flux, and we gave that sum's delta function a Gaussian's standard deviation of 1.3 meV, which is four spacings of the lower half of the modes. The modes have Bose–Einstein statistics, and the structure is frozen at every temperature. Anharmonicity, the long free paths of sound waves, any electrons' heat and a film's interfaces are left out.", "known_error": "It usually reads low, and it failed its check on films. For about 55 bulk oxide glasses at room temperature, it gave a median 0.8 of the measured value, and 0.65 to 1.1 for eight in ten. About a quarter of those were measured as diffusivities, which we multiplied by our own heat capacities. For 19 oxide and nitride films the median was 0.8 too, but that range was 0.5 to 1.6, and it predicted the changes between one laboratory's films no better than assuming none. In–Zn and In–Ga–Zn oxides read 0.45 to 0.75, and no oxide of Hf or Zr could be checked. Other temperatures are nearly unchecked, and the cold values can be much lower still, as Si₃N₄'s was at 100 K.", "at_300_k_w_per_m_k": 0.641, "along_x_y_and_z_at_300_k_w_per_m_k": [0.694, 0.624, 0.605], "by_temperature_w_per_m_k": {"100 K": 0.33, "150 K": 0.446, "200 K": 0.529, "250 K": 0.592, "300 K": 0.641, "400 K": 0.709, "500 K": 0.752, "600 K": 0.78}}, "dielectric_response": {"method": "Perturbation theory in r²SCAN+rVV10 by our DFT code, on a shifted 2×2×2 mesh, with the ions' part from the harmonic modes at Γ. One soft mode can dominate that part in a cell.", "known_error": "These weren't themselves checked against measurements. In 356 oxide cells both constants were a median 2% above those of a method in VASP, whose static constant erred by about 25% against measured oxides. That one was 1.6 to 1.8 times too high for five of nine films with much La or Zr, and only 0.4 to 0.6 of the four highest measured constants, those of Nb₂O₅, SrTa₂O₆, LaLuO₃ and a bismuth borate.", "electronic_dielectric_constant": 3.5, "static_dielectric_constant": 12.6, "mean_born_charges_e": {"O": -2.21, "Si": 3.91, "Ta": 5.83}}, "run_times": ["r²SCAN+rVV10 relaxation, perturbation theory with a field and Allen–Feldman sums in our DFT code (96 atoms): 455 s on 16 vCPUs (AMD EPYC)."]}